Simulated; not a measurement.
{"formula": "Sr2In3Bi2", "space_group": "C2/m", "property": "Bader charges", "method": {"name": "r²SCAN+rVV10, with Bader's analysis of the density", "program": "our DFT code", "known_error": "In our tests on over 100 crystals, our DFT code's and VASP's mean charges of an element differed by 0.01 e in the median, and by about 0.3 e at most, in perchlorates, where our DFT code's match a calculation with all the electrons."}, "notes": ["Sites are numbered by element in the order of the structure's list, and are given only where an element's atoms differ by 0.05 e or more.", "A Bader charge is not an oxidation state: in a salt it's usually smaller, and in an alloy it also counts how the atoms share the space.", "Our own script averages the atoms' charges, and gives any maximum of the density on a bond between two like atoms of a non-metal or metalloid to those atoms.", "Electrons between the atoms, as in an electride, count as an atom's unless the density has a maximum there.", "The values leave out spin–orbit coupling."], "structure": {"cell": {"a": 11.751, "b": 5.241, "c": 7.387, "beta": 102.91}, "sites": [["Sr", "4i", 0.3641, 0, 0.24], ["In", "2a", 0, 0, 0], ["In", "4i", 0.0958, 0, 0.4067], ["Bi", "4i", 0.3379, 0, 0.7562]], "relaxed_in": "r²SCAN+rVV10", "starting_structure": "a calculated one from the Alexandria database"}, "values": {"mean_charges_e": {"Sr": 1.37, "In": -0.25, "Bi": -0.99}, "charges_of_unlike_sites_e": {"In1": -0.38, "In2": -0.19}, "mean_basin_volumes_Å3": {"Sr": 21.9, "In": 31.1, "Bi": 42.4}}, "ground_state": {"method": "r²SCAN+rVV10", "program": "our DFT code", "energy_above_hull_meV_per_atom": 114, "magnetic_order": "none"}, "run_times": {"this_property": ["Our DFT code, r²SCAN+rVV10 single point with Bader charges (7 atoms, 450 k-points): 11 s on 16 vCPUs (AMD EPYC)."]}}